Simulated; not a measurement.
{"material": "amorphous P₁₃Te₇₈Se₉", "family": "infrared chalcogenide glasses", "design": {"base": "Te", "second": "P", "second_percent": 13, "third": "Se", "third_percent": 9, "fourth": null, "fourth_percent": 0}, "nominal_atomic_percent": {"P": 13.0, "Se": 9.0, "Te": 78.0}, "method": "A learned potential (a NEP) cooled 6 melts of about 100 atoms (starting temperature 1200 K) at 0.7 K/ps, under 0.3 GPa, and another, PET-MAD, annealed them. r²SCAN+rVV10 then relaxed each glass's atoms and volume at 0 K. The melts were cooled under a load, which was chosen to bring six trial glasses near their measured densities. So fast a quench leaves more disorder than a real glass has, and the composition may really crystallise or unmix. VASP then calculated the cells in r²SCAN+rVV10 at one k-point, without spin. A cell counts as relaxed if no force is over 0.15 eV/Å. A learned potential proposes how the ions follow a strain or a field, and directions in which it slides are pinned. That can leave one cell's modulus a fifth too high. The moduli are Voigt's averages, an upper bound. Neighbours are counted within 0.4 Å of the sum of their covalent radii but not across four-membered rings, and their means are over the atoms. The mean bond length averages each kind of bond's median. The formation energy is from the elements' crystals and molecules, whose runs had their own cutoff and k-meshes, with no correction. The electrons' responses are plain r²SCAN's. The spectrum is of independent electrons on a finer mesh, with the empty bands raised by HSE06's shift. Tauc's line is fitted where α is 100,000 to 400,000 per cm. The index is at 1550 nm, from that spectrum alone. The index leaves out the defects' absorption, below the Tauc gap or under 0.25 eV in r²SCAN. A nearly gapless cell's index can be a fifth from the others'.", "check_against_measurements": {"summary": "Against measurements on chalcogenide films and glasses, this method's mean error, and its root-mean-square error in a change, were: density 3% low and 4% (32 cases, and 1 with no value); Young's modulus 14% low and 20% (32 cases); index 7% high and 11% (18 cases); dielectric constant κ 4% high and 24% (8 cases, and 2 with no value); Tauc gap 22% low and 29% (27 cases). Over amorphous materials of all sorts, they were 1% high and 2% for 50 bond lengths, and 1% high and 13% for 53 coordination numbers. Between like materials the Tauc gap did no better than predicting no change. There were too few cases to judge dielectric constant κ. No formation energy or thermal conductivity was compared.", "properties": {"density": {"bar": "met", "least_change_taken_as_resolved": "10%"}, "Young's modulus": {"bar": "missed, with an error in a change of 20%, against a bar of 13% and 44% for predicting no change", "least_change_taken_as_resolved": "22%"}, "refractive index": {"bar": "missed, with an error in a change of 11%, against a bar of 3.5% and 22% for predicting no change", "least_change_taken_as_resolved": "13%"}, "mean bond length": {"bar": "missed, with an error in a change of 2.7% among films, against a bar of 2% and 22% for predicting no change", "least_change_taken_as_resolved": "4%"}, "mean coordination number": {"bar": "missed, with an error in a change of 13% (15% among films), against a bar of 10% and 69% for predicting no change", "least_change_taken_as_resolved": "17%"}}, "failed": {"Tauc gap, between like materials": "an error in a change of 29%, against a bar of 9% and 24% for predicting no change"}}, "remarks": ["Tauc's line is fitted to the cells' mean r²SCAN spectrum of independent electrons, raised by that much, where α is 100,000 to 400,000 cm⁻¹."], "density_g_per_cm3": {"mean": 5.378, "standard_error": 0.026, "cells": 6}, "youngs_modulus_gpa": {"mean": 19.311, "standard_error": 1.264, "cells": 4}, "refractive_index": {"mean": 4.761, "standard_error": 0.06, "cells": 4}, "tauc_gap_ev": {"mean": 0.354, "standard_error": 0.261, "cells": 4}, "mean_coordination": {"mean": 2.35, "standard_error": 0.031, "cells": 6}, "mean_bond_length_angstrom": {"mean": 2.714, "standard_error": 0.008, "cells": 6}, "formation_energy_ev_per_atom": {"mean": 0.126, "standard_error": 0.003, "cells": 6}, "reuss_lower_bound_on_youngs_modulus_gpa": 17.518, "neighbours": {"P": {"P": {"number": 1.974, "median_distance_angstrom": 2.24}, "Se": {"number": 0.628, "median_distance_angstrom": 2.284}, "Te": {"number": 0.526, "median_distance_angstrom": 2.56}}, "Se": {"P": {"number": 0.907, "median_distance_angstrom": 2.284}, "Te": {"number": 1.037, "median_distance_angstrom": 2.641}}, "Te": {"P": {"number": 0.088, "median_distance_angstrom": 2.56}, "Se": {"number": 0.12, "median_distance_angstrom": 2.641}, "Te": {"number": 2.06, "median_distance_angstrom": 2.854}}}, "spectrum": {"note": "Near and below the gap it includes the defect states that so fast a quench leaves.", "photon_energy_ev": [0.4, 0.9, 1.4, 1.9, 2.4, 2.9, 3.4], "epsilon_2": [36.908, 11.487, 15.928, 20.224, 20.699, 17.691, 13.624]}, "notes_on_the_results": {"remarks": ["Cell 1 gave no response to a field. Its gap in r²SCAN is under 0.25 eV, which is too narrow for a finite field.", "Cell 1 gave no elastic constants. The learned potential, which proposes the ions' moves, kept sliding into other minima.", "Cell 2 gave no response to a field. Its gap in r²SCAN is under 0.25 eV, which is too narrow for a finite field.", "Cell 2 gave no elastic constants. The learned potential, which proposes the ions' moves, kept sliding into other minima.", "Cell 3 gave no response to a field. Its gap in r²SCAN is under 0.25 eV, which is too narrow for a finite field.", "Cell 4 gave no response to a field. Its gap in r²SCAN is under 0.25 eV, which is too narrow for a finite field.", "HSE06's highest filled and lowest empty levels at Γ, which may be a defect's, lie 0.46, 0.29, 0.47, 0.25 eV apart in the cells. It puts the six levels on each side of the gap 0.24 eV further apart, on average, than r²SCAN does.", "The cells' own indices are 4.781, 4.756, 4.902, 4.612, and those cells' mean density is 5.402 g/cm³.", "These cells' mean spectrum absorbs at the index's wavelength (α is about 90,000 cm⁻¹), so that figure is the real part."]}, "run_times": ["melt and quench on a learned NEP in LAMMPS, and an anneal on PET-MAD-S 1.6, 6 runs (97 to 103 atoms): 1,034 to 1,278 s each on 4 vCPUs (AMD EPYC).", "r²SCAN+rVV10 relaxation in VASP, 6 runs (97 to 103 atoms): 1,816 to 3,158 s each on 16 vCPUs (AMD EPYC, Intel Xeon).", "a step, with no result, 4 runs: 68 to 190 s each on 16 vCPUs (AMD EPYC, Intel Xeon).", "r²SCAN+rVV10 elastic constants in VASP, with no result, 2 runs: 386 to 441 s each on 16 vCPUs (AMD EPYC).", "HSE06 levels in VASP, 4 runs (97 to 103 atoms): 218 to 289 s each on 16 vCPUs (AMD EPYC, Intel Xeon).", "r²SCAN optical spectrum in VASP, 4 runs (97 to 103 atoms): 473 to 1,149 s each on 16 vCPUs (AMD EPYC, Intel Xeon).", "r²SCAN+rVV10 elastic constants in VASP, 4 runs (97 to 103 atoms): 1,872 to 2,419 s each on 16 vCPUs (AMD EPYC)."]}